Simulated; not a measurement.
{"formula": "Cu(SO4)2", "space_group": "C2/m", "property": "effective masses", "method": {"name": "r²SCAN+rVV10 without spin–orbit coupling or phonons, as the bare bands' conductivity masses, averaged over each edge's carriers at 300 K", "program": "The DFT code and BoltzTraP2 26.3.1"}, "notes": ["A carrier's mass is the harmonic mean over directions.", "The distance to the next band is the least at one k-point, among the states within 0.1 eV of the edge.", "The moments are held in their order, which a real crystal may have lost at 300 K. Another order, even of nearly the same energy, can halve or double a heavy mass.", "Values are capped at 50 mₑ. A heavier mass is only rough, and the interpolation's noise can make it far too light.", "The remaining notes are on the crystal's structure and ground state.", "Without a U, the gap in r²SCAN+rVV10 of a compound with moments on an open d shell can be several times too narrow.", "r²SCAN+rVV10 can choose the wrong magnetic order, or give one to a crystal that really has none."], "caution": "Some of these results are doubtful; see the notes after them.", "structure": {"cell": {"a": 8.989, "b": 6.781, "c": 4.572, "beta": 83.58}, "sites": [["Cu", "2a", 0, 0, 0], ["S", "4i", 0.2032, 0, 0.3376], ["O", "4i", 0.18, 0, 0.6614], ["O", "4i", 0.3598, 0, 0.2407], ["O", "8j", 0.1161, 0.1678, 0.212]], "relaxed_in": "r²SCAN+rVV10", "starting_structure": "a calculated one from the Alexandria database"}, "values": {"electron_mass_mₑ": 25, "electron_masses_by_direction_mₑ": {"at 25° from [10−1]": 9.9, "at 11° from [101]": "over 50", "along b": "over 50"}, "electron_density_of_states_mass_mₑ": 22, "effective_density_of_conduction_states_at_300_K_per_cm3": 2.6e+21, "distance_to_the_next_conduction_band_of_its_spin_eV": 0.21, "hole_mass_mₑ": 8.7, "hole_masses_by_direction_mₑ": {"along c": 3.2, "normal to the bc plane": 35, "along b": "over 50"}, "hole_density_of_states_mass_mₑ": 11, "effective_density_of_valence_states_at_300_K_per_cm3": 8.8e+20, "distance_to_the_next_valence_band_of_its_spin_eV": 0.27}, "ground_state": {"method": "r²SCAN+rVV10", "program": "dft", "energy_above_hull_meV_per_atom": 146, "magnetic_order": "antiferromagnetic", "kind_of_order_is_decided_in_this_method": false}, "notes_on_the_results": {"notes": ["Electrons: 9.91 mₑ at 25° from [10−1], 61 at 11° from [101] and 350 along b, with a harmonic mean of 25.0. Their density-of-states mass, with all bands and valleys, is 21.9 mₑ. At the edge's own wavevector, the next band of its spin lies 0.26 eV higher. Among the states within 0.1 eV of the edge, that vertical distance falls to about 0.21 eV.", "Holes: 3.17 mₑ along c, 35.0 normal to the bc plane and 380 along b, with a harmonic mean of 8.67. Their density-of-states mass, with all bands and valleys, is 10.7 mₑ. At the edge's own wavevector, the next band of its spin lies 0.37 eV lower. Among the states within 0.1 eV of the edge, that vertical distance falls to about 0.27 eV.", "HSE06 puts a band edge in another valley, so the masses may differ from these.", "The gap of these bands, 0.40 eV, is well under HSE06's, 0.70, but HSE06 can overstate the gaps of such compounds, so either may be the nearer.", "The real crystal may be a metal, without these band edges.", "The magnetic cell is twice as large as the crystal's primitive cell. That folds the bands, so the next band can be the same one, brought from another wavevector.", "The remaining notes are on the crystal's structure and ground state.", "The crystal's relaxation moved far from the starting structure.", "The magnetic order is undecided, since the lowest states are too close to rank with confidence.", "The gap depends on the order: in r²SCAN+rVV10 and on the same k-points, another state, with a net moment of 1.0 μB per formula unit, has a gap that is 0.07 eV narrower."], "on_the_method": {"known_error": "We have no test on magnets or on bands as narrow as its electrons' and holes', whose masses depend strongly on the functional, and whose real carriers often hop as small polarons."}}, "run_times": {"this_property": ["r²SCAN+rVV10 single point with band energies, 5 runs (22 atoms, 144 k-points, spin-polarised): from 15 s (bands at 1 k-point) to 46 s (bands at 320 k-points) on 16 vCPUs (AMD EPYC), summing to 2.6 min.", "BoltzTraP2, band interpolation and Boltzmann transport (22 atoms, 12 bands, 313 irreducible k-points): 4 s on 4 vCPUs (Intel Xeon).", "Together these used 43 vCPU-minutes."]}}